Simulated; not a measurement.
{"formula": "Cs2Rb3KH6", "space_group": "C2/m", "property": "refractive index and optical absorption", "method": {"name": "r²SCAN+rVV10 by independent particles, moved to HSE06's gap, without excitons, local fields, phonons or spin–orbit coupling", "program": "dft", "known_error": "In our tests on 54 crystals with direct gaps over 1.2 eV, it missed the refractive index measured below the gap by 3% on average, while Abbe numbers were about a quarter too high, and absorption near the edge was often only half the measured."}, "notes": ["The onsets share the error of HSE06's gap. In our tests on 150 semiconductors to which it gave 1 to 4 eV, HSE06 missed the measured gap by 0.3 eV on average, and was up to about 1 eV too narrow in ionic ones.", "Coordinates of k are in the reciprocal axes of the conventional cell.", "The remaining notes are on the crystal's structure and ground state.", "The gap in r²SCAN+rVV10 is typically 20 to 30% too narrow, by our tests."], "structure": {"cell": {"a": 18.569, "b": 4.235, "c": 8.548, "beta": 103.29}, "sites": [["Cs", "4i", 0.3324, 0, 0.167], ["Rb", "2a", 0, 0, 0], ["Rb", "4i", 0.3351, 0, 0.6619], ["K", "2c", 0, 0, 0.5], ["H", "4i", 0.1609, 0, 0.0955], ["H", "4i", 0.1618, 0, 0.571], ["H", "4i", 0.4976, 0, 0.7368]], "relaxed_in": "r²SCAN+rVV10", "starting_structure": "a calculated one from the Alexandria database"}, "values": {"refractive_index_at_long_wavelengths": 1.65, "electronic_permittivity": 2.72, "refractive_index_at_589_nm": 1.7, "birefringence_at_long_wavelengths": 0.002, "birefringence_at_589_nm": 0.002, "abbe_number": 16, "onset_of_direct_absorption_at_1_per_μm_eV": 3.61, "onset_above_band_gap_eV": 0.02, "onset_of_direct_absorption_at_10_per_μm_eV": 4.01, "direct_absorption_at_589_nm_per_μm": 0, "efficiency_of_an_ideal_solar_cell_0.5_μm_thick_by_direct_absorption_percent": 0.8}, "ground_state": {"method": "r²SCAN+rVV10", "program": "dft", "energy_above_hull_meV_per_atom": 13, "magnetic_order": "none"}, "notes_on_the_results": {"notes": ["Every transition is moved up by 0.67 eV, which makes the least direct gap 3.61 eV, as in HSE06. That is also its band gap, to within 0.02 eV.", "The transition across r²SCAN+rVV10's least direct gap, at the zone-boundary point k = (1, 0, 0), is allowed: its Kane energy 2|p|²/m is 1.43 eV, as a mean over polarisations.", "The polarisations' onsets lie close together: their spread, from where one reaches 1 per μm to where all do, is 0.02 eV.", "Up to 11 eV, the mean ε₂, smoothed by 0.1 eV, has peaks of 2.6 at 6.6 eV, 2.6 at 7.9 eV and 1.1 at 9.6 eV."]}, "run_times": {"this_property": ["HSE06 single point with band energies (12 atoms, 36 k-points, bands at 5 k-points): 15 s on 16 vCPUs (Intel Xeon).", "r²SCAN+rVV10 single point with independent-particle optics (12 atoms, 60 k-points, 30-point k-mesh for the optics, 89 bands, k·p interpolation between the k-points): 25 s on 4 vCPUs (Intel Xeon).", "r²SCAN+rVV10 single point with independent-particle optics (12 atoms, 60 k-points, 1 k-point for the optics, 26 empty bands): 20 s on 4 vCPUs (Intel Xeon).", "Together these used 7.0 vCPU-minutes."]}}